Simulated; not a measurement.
{"formula": "Ru5Ir7", "space_group": "Cm", "property": "Bader charges", "method": {"name": "r²SCAN, with Bader's analysis of the density", "program": "our DFT code", "known_error": "In our tests on over 100 crystals, our DFT code's and VASP's mean charges of an element differed by 0.01 e in the median, and by about 0.3 e at most, in perchlorates, where our DFT code's match a calculation with all the electrons."}, "notes": ["Sites are numbered by element in the order of the structure's list, and are given only where an element's atoms differ by 0.05 e or more.", "A Bader charge is not an oxidation state: in a salt it's usually smaller, and in an alloy it also counts how the atoms share the space.", "Our own script averages the atoms' charges, and gives any maximum of the density on a bond between two like atoms of a non-metal or metalloid to those atoms.", "Electrons between the atoms, as in an electride, count as an atom's unless the density has a maximum there.", "The values leave out spin–orbit coupling."], "values": {"mean_charges_e": {"Ru": 0.24, "Ir": -0.17}, "charges_of_unlike_sites_e": {"Ru1": 0.29, "Ru2": 0.23, "Ru3": 0.26, "Ru4": 0.19, "Ru5": 0.24, "Ir1": -0.13, "Ir2": -0.14, "Ir3": -0.23, "Ir4": -0.15, "Ir5": -0.17, "Ir6": -0.26, "Ir7": -0.12}, "mean_basin_volumes_Å3": {"Ru": 12.8, "Ir": 14.7}}, "structure": {"cell": {"a": 11.45, "b": 3.815, "c": 8.541, "beta": 116.53}, "sites": [["Ru", "2a", 0, 0, 0], ["Ru", "2a", 0.0819, 0, 0.7535], ["Ru", "2a", 0.169, 0, 0.5045], ["Ru", "2a", 0.4182, 0, 0.7535], ["Ru", "2a", 0.8333, 0, 0.5049], ["Ir", "2a", 0.2506, 0, 0.2564], ["Ir", "2a", 0.3352, 0, 0.0024], ["Ir", "2a", 0.5008, 0, 0.5057], ["Ir", "2a", 0.5847, 0, 0.254], ["Ir", "2a", 0.6641, 0, 0.0009], ["Ir", "2a", 0.7507, 0, 0.7516], ["Ir", "2a", 0.9176, 0, 0.2534]], "relaxed_in": "r²SCAN", "starting_structure": "a calculated one from the Alexandria database"}, "ground_state": {"method": "r²SCAN", "program": "our DFT code", "energy_above_hull_meV_per_atom": 22, "magnetic_order": "none"}, "run_times": {"this_property": ["Our DFT code, r²SCAN single point with Bader charges (12 atoms, 525 k-points): 32 s on 16 vCPUs (AMD EPYC)."]}}